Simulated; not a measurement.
{"formula": "CsAlBP2O8(OH)", "space_group": "P2_1/c", "property": "effective masses", "method": {"name": "r²SCAN without spin–orbit coupling or phonons, as the bare bands' conductivity masses, averaged over each edge's carriers at 300 K", "program": "The DFT code and BoltzTraP2 26.3.1", "known_error": "We have no test on bands as narrow as its holes', whose masses depend strongly on the functional, and whose real carriers often hop as small polarons, while in our tests the electrons' masses of 12 semiconductors were 8% off HSE06's."}, "notes": ["A carrier's mass is the harmonic mean over directions.", "The distance to the next band is the least at one k-point, among the states within 0.1 eV of the edge.", "Values are capped at 50 mₑ. A heavier mass is only rough, and the interpolation's noise can make it far too light.", "Coordinates of k are in the reciprocal axes of the conventional cell.", "The remaining notes are on the crystal's structure and ground state.", "The gap in r²SCAN is typically 20 to 30% too narrow, by our tests."], "structure": {"cell": {"a": 9.284, "b": 8.726, "c": 9.499, "beta": 104.72}, "sites": [["Cs", "4e", 0.1946, 0.382, 0.0569], ["Al", "4e", 0.1969, 0.6537, 0.4288], ["H", "4e", 0.3938, 0.0504, 0.0027], ["B", "4e", 0.343, 0.0336, 0.2021], ["P", "4e", 0.0707, 0.5727, 0.7012], ["P", "4e", 0.411, 0.7275, 0.2193], ["O", "4e", 0.0744, 0.5116, 0.3079], ["O", "4e", 0.0763, 0.654, 0.561], ["O", "4e", 0.0956, 0.6809, 0.831], ["O", "4e", 0.1999, 0.05, 0.2366], ["O", "4e", 0.3101, 0.0242, 0.0405], ["O", "4e", 0.3368, 0.6328, 0.315], ["O", "4e", 0.3345, 0.7173, 0.059], ["O", "4e", 0.4248, 0.1731, 0.2559], ["O", "4e", 0.4281, 0.6016, 0.7697]], "relaxed_in": "r²SCAN", "starting_structure": "a measured one from the Crystallography Open Database"}, "values": {"electron_mass_mₑ": 0.66, "electron_masses_by_direction_mₑ": {"at 18° from c": 0.61, "along b": 0.68, "at 18° from the normal to the bc plane": 0.69}, "electron_density_of_states_mass_mₑ": 0.64, "effective_density_of_conduction_states_at_300_K_per_cm3": 1.3e+19, "conduction_bottom_at": "Γ", "distance_to_the_next_conduction_band_eV": 0.77, "hole_mass_mₑ": 11, "hole_masses_by_direction_mₑ": {"at 2° from c": 4.4, "along b": 35, "at 2° from the normal to the bc plane": "over 50"}, "hole_density_of_states_mass_mₑ": 15, "effective_density_of_valence_states_at_300_K_per_cm3": 1.5e+21, "valence_top_at": "zone-boundary point k = (0.5, 0.5, 0)", "distance_to_the_next_valence_band_eV": 0.0}, "ground_state": {"method": "r²SCAN", "program": "dft", "energy_above_hull_meV_per_atom": 0, "magnetic_order": "none"}, "notes_on_the_results": {"notes": ["The valence band comes within 0.02 eV of its top at Γ too.", "Holes, whose edge lies at the zone-boundary point k = (0.5, 0.5, 0): 4.36 mₑ at 2° from c, 34.6 along b and 75 at 2° from the normal to the bc plane, with a harmonic mean of 11.0. Their band comes within 0.02 eV of that edge at Γ, where the gap counts as direct. Their density-of-states mass, with all bands and valleys, is 15.3 mₑ. Two bands meet at the edge, to within 5 meV."]}, "run_times": {"this_property": ["r²SCAN single point with band energies, 6 runs (60 atoms, 18 k-points): from 11 s (bands at 1 k-point) to 1.7 min (bands at 320 k-points) on 16 vCPUs (AMD EPYC), summing to 6.8 min.", "BoltzTraP2, band interpolation and Boltzmann transport (60 atoms, 11 bands, 343 irreducible k-points): 5 s on 4 vCPUs (AMD EPYC).", "Together these used 1.8 vCPU-hours."]}}